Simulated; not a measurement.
{"formula": "LiPb2YTe4", "space_group": "P2/m", "property": "spin–orbit splittings at the band edges", "method": {"name": "r²SCAN with spin–orbit coupling", "program": "dft", "known_error": "In our tests on 11 semiconductors with no atom heavier than tellurium, r²SCAN's split-off energies were typically 5% under the measured ones (in Carrier and Wei, arXiv:cond-mat/0403409), while its gaps are usually too narrow, and its spin splittings have had only one test against measurement (Sakano et al., arXiv:1205.3005)."}, "notes": ["The bands, and so the gap, were made self-consistent with spin–orbit coupling, with no atom moved.", "The crystal has an inversion, which with time reversal keeps every level twofold, so no band's spins are split.", "Coordinates of k are in the reciprocal axes of the conventional cell.", "The remaining notes are on the crystal's structure and ground state.", "The ground state's two gaps alone don't show whether spin–orbit coupling has inverted the bands.", "Without spin–orbit coupling, the gap in r²SCAN+rVV10 of a compound of Pb, Bi or Po can be far wider than the real one, as it is in PbTe and Bi₂Te₃.", "With spin–orbit coupling a gap in r²SCAN+rVV10 is usually too narrow, unless the bands are inverted, so it needn't be nearer the real one than the gap without."], "caution": "Some of these results are doubtful; see the notes after them.", "structure": {"cell": {"a": 7.653, "b": 4.457, "c": 7.788, "beta": 108.83}, "sites": [["Li", "1a", 0, 0, 0], ["Pb", "1f", 0, 0.5, 0.5], ["Pb", "1g", 0.5, 0, 0.5], ["Y", "1e", 0.5, 0.5, 0], ["Te", "2m", 0.253, 0, 0.7679], ["Te", "2n", 0.2439, 0.5, 0.2309]], "relaxed_in": "r²SCAN+rVV10", "starting_structure": "a calculated one from the Alexandria database"}, "values": {"r²SCAN_gap_without_the_coupling_eV": 1.05, "r²SCAN_gap_with_the_coupling_eV": 0.54, "valence_top_at": "zone-boundary point k = (0, 0, 0.5)", "conduction_bottom_at": "zone-boundary point k = (0, 0, 0.5)", "valence_spin_splitting_meV": 0, "valence_spin_splitting_coefficient_α_eV_Å": 0, "conduction_spin_splitting_meV": 0, "conduction_spin_splitting_coefficient_α_eV_Å": 0}, "ground_state": {"method": "r²SCAN+rVV10", "program": "dft", "energy_above_hull_meV_per_atom": 46, "magnetic_order": "none"}, "notes_on_the_results": {"notes": ["In so narrow a gap the coupling may have inverted the bands, which this calculation doesn't check.", "Without the coupling, the valence edge at the zone-boundary point k = (0, 0, 0.5) has three levels within 810 meV. With it, the second pair of levels there lies 682 meV lower than the first, and the third 1.28 eV lower. The closest fit to one threefold level has a split-off energy of 745 meV. That doesn't count as a value, since levels so far apart may be unrelated, and fit by chance.", "Without the coupling, the conduction edge isn't a threefold level that lies clear of the other bands, so it gets no split-off energy."]}, "run_times": {"this_property": ["r²SCAN single point, 2 runs (8 atoms): 5 s (36 k-points) and 40 s (144 k-points) on 4 vCPUs.", "r²SCAN single point with band energies, 2 runs (8 atoms, 36 k-points): 7 s (bands at 95 k-points) and 15 s (bands at 10 k-points) on 4 vCPUs.", "r²SCAN+SOC single point with band energies (8 atoms, 36 k-points, with a search for the band edges over many further k-points): 10 s on 16 vCPUs (Intel Xeon).", "Together these used 7.1 vCPU-minutes."]}}